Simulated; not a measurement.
{"material": "amorphous Ge₂₈Se₃₉S₃₃", "nominal_atomic_percent": {"Ge": 28.0, "S": 33.0, "Se": 39.0}, "how_its_cells_were_made": "A learned potential (a NEP) cooled 6 melts of about 100 atoms (starting temperature 1200 K) at 0.7 K/ps, under 0.3 GPa, and another, PET-MAD, annealed them. VASP, in r²SCAN+rVV10 without spin, then relaxed each glass's atoms and volume at 0 K. The melts were cooled under a load, which was chosen to bring six trial glasses near their measured densities. So fast a quench leaves more disorder than a real glass has, and the composition may really crystallise or unmix.", "cell": "Number 4 of 6. One cell's values scatter about the glass's.", "atoms_in_the_cell": {"Ge": 28, "S": 33, "Se": 39}, "structure": {"method": "A learned potential's quench, last relaxed in r²SCAN+rVV10 by our DFT code.", "cubic_cell_side_angstrom": 14.279, "positions_angstrom": {"Ge": [[7.08, 1.2, 9.37], [12.61, 10.92, 2.23], [8.24, 11.53, 13.08], [8.72, 10.26, 4.65], [3.18, 7.34, 12.53], [6.04, 13.66, 11.39], [11.15, 3.29, 11.65], [5.92, 13.71, 0.62], [8.09, 10.14, 7.89], [13.57, 6.92, 8.04], [2.68, 7.19, 8.85], [0.73, 5.16, 0.37], [7.06, 10.48, 1.78], [12.68, 7.65, 1.66], [3.21, 13.79, 5.39], [1.26, 11.88, 3.39], [8.67, 4.08, 10.15], [0.22, 13.03, 11.1], [1.77, 10.44, 10.97], [0.07, 0.79, 6.44], [12.82, 4.1, 5.87], [8.03, 1.72, 5.95], [14.02, 1.81, 12.97], [4.05, 5.13, 0.82], [6.61, 2.92, 1.31], [13.73, 7.08, 4.63], [12.48, 13.71, 3.95], [10.19, 5.16, 3.81]], "S": [[2.2, 5.64, 1.96], [11.47, 7.22, 10.87], [2.28, 1.08, 6.68], [9.5, 7.56, 10.44], [11.45, 3.39, 4.22], [10.29, 2.6, 9.7], [0.21, 8.23, 2.9], [7.96, 0.53, 11.3], [9.73, 8.71, 7.22], [6.64, 3.38, 9.52], [7.95, 9.62, 14.2], [13.0, 4.53, 11.31], [13.75, 12.02, 4.82], [12.78, 8.29, 9.67], [0.27, 5.04, 4.79], [14.0, 10.93, 11.7], [14.13, 8.36, 6.39], [8.42, 0.48, 7.75], [0.56, 14.04, 13.08], [4.78, 6.96, 14.03], [1.04, 5.66, 8.64], [6.27, 8.77, 2.98], [8.75, 11.51, 2.84], [5.41, 14.11, 5.6], [0.58, 11.26, 1.43], [13.82, 1.19, 4.3], [5.18, 0.04, 9.44], [2.46, 13.78, 3.29], [10.43, 10.73, 10.36], [5.79, 1.02, 2.19], [8.99, 3.62, 6.66], [7.13, 10.95, 6.04], [3.91, 7.42, 6.95]], "Se": [[5.72, 2.06, 5.57], [10.42, 11.91, 12.2], [8.33, 5.25, 5.33], [12.88, 14.03, 9.65], [10.74, 10.16, 5.89], [3.19, 9.71, 12.69], [5.09, 11.75, 1.66], [6.41, 9.01, 9.16], [2.35, 12.6, 10.15], [0.98, 6.47, 12.69], [12.74, 5.41, 0.94], [11.72, 5.65, 7.29], [11.92, 13.4, 1.74], [8.21, 13.51, 0.13], [4.19, 6.52, 10.54], [2.95, 11.65, 6.4], [11.98, 9.3, 0.25], [10.64, 13.64, 5.5], [11.66, 1.62, 13.23], [9.42, 5.16, 1.57], [4.48, 14.17, 13.08], [8.2, 8.07, 3.78], [9.28, 11.95, 8.88], [9.27, 4.51, 12.41], [6.2, 3.3, 13.29], [8.96, 2.86, 1.69], [5.96, 7.17, 7.71], [13.5, 13.09, 7.56], [11.38, 7.31, 3.88], [3.86, 3.23, 13.7], [13.35, 2.6, 7.6], [8.92, 0.36, 4.21], [0.18, 2.92, 10.94], [5.61, 4.69, 2.54], [8.79, 6.11, 8.93], [2.7, 10.33, 4.47], [0.88, 2.78, 0.53], [1.75, 9.37, 8.88], [6.48, 11.34, 11.52]]}}, "density": {"method": "The volume that VASP's r²SCAN+rVV10 gave after the learned potential's quench.", "known_error": "It was about 4% under the measured density in 32 chalcogenide glasses and films.", "g_per_cm3": 3.52}, "thermal_conductivity": {"method": "Calculated by the harmonic theory of Allen and Feldman, in r²SCAN+rVV10 without spin, by our plane-wave PAW DFT code. That relaxed the cell's atoms again at its volume, to 0.003 eV/Å, and found its force constants by perturbation theory, at 300 eV and Γ. They were interpolated to 4×4×4 wavevectors, with the long-ranged forces of the Born charges. A mode's diffusivity sums its couplings to the others by the heat flux, and we gave that sum's delta function a Gaussian's standard deviation of 0.5 meV, which is four spacings of the lower half of the modes. The modes have Bose–Einstein statistics, and the structure is frozen at every temperature. Anharmonicity, the long free paths of sound waves, any electrons' heat and a film's interfaces are left out.", "known_error": "It usually reads low, and it failed its check on changes. For about 35 chalcogenide glasses and films at room temperature, it gave a median of about 0.75 of the measured value, and 0.6 to 1.15 for eight in ten. Most bulk selenides read about 0.7, as did Ge₂Sb₂Te₅, the best-measured film, while one laboratory's films and two Te-rich glasses mostly read high. It followed the changes among bulk Ge–Ga–Se glasses, but among like tellurides it did worse than assuming none. Other temperatures are unchecked, and many such glasses soften or crystallise below 600 K.", "at_300_k_w_per_m_k": 0.153, "along_x_y_and_z_at_300_k_w_per_m_k": [0.148, 0.161, 0.15], "by_temperature_w_per_m_k": {"100 K": 0.133, "150 K": 0.144, "200 K": 0.149, "250 K": 0.151, "300 K": 0.153, "400 K": 0.155, "500 K": 0.156, "600 K": 0.156}}, "dielectric_response": {"method": "Perturbation theory in r²SCAN+rVV10 by our DFT code, on one shifted k-point, with the ions' part from the harmonic modes at Γ. One soft mode can dominate that part in a cell.", "known_error": "These weren't checked against measurements, and defect levels in a quenched cell's gap can inflate them. In 99 chalcogenide cells the electronic constant was a median 6% above that of a method in VASP, and the static one 9%.", "electronic_dielectric_constant": 5.47, "static_dielectric_constant": 7.24, "mean_born_charges_e": {"Ge": 2.45, "S": -1.17, "Se": -0.77}}, "run_times": ["r²SCAN+rVV10 relaxation, perturbation theory with a field and Allen–Feldman sums in our DFT code (100 atoms): 758 s on 16 vCPUs (AMD EPYC)."]}